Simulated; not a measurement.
{"formula": "InNb3S6", "space_group": "P6_3/mcm", "property": "band gap", "method": {"name": "HSE06, without phonons or spin–orbit coupling, but for the values that name the coupling", "program": "dft", "known_error": "In our tests HSE06 closed several narrow gaps, of up to 0.3 eV, and an optical one of 0.75 eV. A zero can also be false where the real crystal has a lower symmetry."}, "notes": ["The calculation keeps the crystal's symmetry, so it could miss a gap that needs orbitals or charges to order, or atoms to pair."], "values": {"band_gap_eV": 0.0, "band_gap_with_spin_orbit_eV": 0.0}, "structure": {"cell": {"a": 5.824, "c": 13.608}, "sites": [["In", "2b", 0, 0, 0], ["Nb", "2a", 0, 0, 0.25], ["Nb", "4c", "1/3", "2/3", 0.25], ["S", "12k", 0.3343, 0, 0.1354]], "relaxed_in": "r²SCAN", "starting_structure": "a guess, made by putting other elements into another crystal's structure, and relaxing or resizing it with learned potentials"}, "ground_state": {"method": "r²SCAN", "program": "dft", "energy_above_hull_meV_per_atom": 10, "band_gap_eV": 0.0, "magnetic_order": "none"}, "notes_on_the_results": {"notes": ["When HSE06 is made self-consistent with spin–orbit coupling, there is still no gap."]}, "run_times": {"this_property": ["HSE06 single point with band energies (20 atoms, 50 k-points, bands at 3 k-points): 44 s on 16 vCPUs (AMD EPYC).", "HSE06 single point (20 atoms, 50 k-points): 27 s on 16 vCPUs (AMD EPYC).", "r²SCAN+SOC single point with band energies (20 atoms, 108 k-points, with a search for the band edges over many further k-points): 17 s on 16 vCPUs (AMD EPYC).", "HSE06+SOC single point with band energies (20 atoms, 50 k-points, bands at 1 k-point): 5.2 min on 16 vCPUs (AMD EPYC).", "Together these used 1.8 vCPU-hours."]}}